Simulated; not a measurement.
{"formula": "Hf4SiC2P", "space_group": "P-6m2", "property": "relaxed structure and formation energy", "method": {"name": "r²SCAN", "program": "dft", "known_error": "On alloys and other crystals with few anions or none in our tests, it missed measured formation enthalpies by 0.05 eV per atom and volumes by 1.5% on average. Its competing phases and elements may have used any of our builds. Put on one zero, their energies agreed within 0.13 meV per atom in nine of ten, but about one magnetic run in fifty ended in another state."}, "notes": ["A learned potential took the relaxation's first steps, and DFT finished it. No distortion of lower symmetry was looked for, except any that an order of spins or orbitals brings, so the crystal may be unstable against one.", "The values with spin–orbit coupling rest on a further run, with no atom moved. All the others leave it out.", "The hull is built from a list of measured and predicted phases of these elements, in the same method. Most of those were relaxed by a learned potential and then loosely by DFT, which in a few left the potential's cell as it was.", "In our tests the cohesive energies of 22 transition metals missed by 0.4 eV per atom on average, and a compound carries its elements' errors in proportion.", "The states at the Fermi level are averaged over about 0.1 eV.", "A label such as Hf1 counts that element's sites, in the structure's order.", "Our list of phases has no other structure of this formula, so none was compared."], "structure": {"cell": {"a": 3.354, "c": 12.594}, "sites": [["Hf", "2g", 0, 0, 0.3605], ["Hf", "2h", "1/3", "2/3", 0.1607], ["Si", "1a", 0, 0, 0], ["C", "2i", "2/3", "1/3", 0.2596], ["P", "1d", "1/3", "2/3", 0.5]], "relaxed_in": "r²SCAN", "before_relaxation": {"source": "a calculated one from the Open Quantum Materials Database", "space_group": "P-6m2", "cell": {"a": 3.35, "c": 12.688}, "sites": [["Hf", "2g", 0, 0, 0.3599], ["Hf", "2h", "1/3", "2/3", 0.1614], ["Si", "1a", 0, 0, 0], ["C", "2i", "2/3", "1/3", 0.2594], ["P", "1d", "1/3", "2/3", 0.5]]}}, "values": {"formation_energy_eV_per_atom": -1.036, "energy_above_hull_meV_per_atom": 81, "cohesive_energy_eV_per_atom": 7.13, "band_gap_eV": 0.0, "states_at_fermi_level_per_eV_per_atom": 0.31, "unenhanced_sommerfeld_coefficient_mJ_per_K2_per_mol_of_atoms": 0.74, "density_g_per_cm3": 10.79, "volume_Å3_per_atom": 15.33, "magnetic_order": "none", "formation_energy_with_spin_orbit_eV_per_atom": -1.036, "band_gap_with_spin_orbit_eV": 0.0, "states_at_fermi_level_with_spin_orbit_per_eV_per_atom": 0.31, "dimensions_of_bonding": 3, "is_polar": false, "nearest_neighbours_Å": {"Hf–C": 2.3, "Hf–P": 2.61, "Hf–Si": 2.8}, "neighbours": {"Hf1": "3 C at 2.32 Å, 3 P at 2.61 Å and 10 Hf (3 at 3.17, 6 at 3.35 and 1 at 3.51 Å) [HfC₃P₃ octahedron, angles 80 to 93°]", "Hf2": "3 C at 2.30 Å, 3 Si at 2.80 Å and 9 Hf (3 at 3.17 and 6 at 3.35 Å)", "Si": "6 Hf at 2.80 Å [trigonal prism]", "C": "6 Hf (3 at 2.30 and 3 at 2.32 Å)", "P": "6 Hf at 2.61 Å"}, "shortest_distances_of_other_pairs_Å": {"Si–Si": 3.35}, "lowest_mixture_of_other_formulas": [{"formula": "Hf4C3P", "space_group": "P6_3/mmc", "share_of_atoms": 0.667, "formation_energy_eV_per_atom": -1.174, "structure_is_from": "OQMD"}, {"formula": "HfSi", "space_group": "Pnma", "share_of_atoms": 0.25, "formation_energy_eV_per_atom": -0.857, "structure_is_from": "the Materials Project"}, {"formula": "HfP", "space_group": "P6_3/mmc", "share_of_atoms": 0.083, "formation_energy_eV_per_atom": -1.437, "structure_is_from": "the Materials Project"}], "energy_above_that_mixture_meV_per_atom": 81}, "notes_on_the_results": {"notes": ["Through its 3 C and 3 P, Hf1 shares a face with 1 Hf, edges with 9 Hf, and corners with 9 Hf (Hf–C/P–Hf 137 to 179°). Through its 3 C, Hf2 shares edges with 3 Hf, and corners with 9 Hf (Hf–C–Hf 94 to 179°). That count leaves out Si.", "The formation energy is relative to hcp Hf, diamond Si, graphite and black P (measured enthalpies usually start from red P or else from white P, which lies higher).", "No lower state came from starting with parallel spins."]}, "run_times": {"relaxation_and_ground_state": ["The learned potential PET-MAD, first guess at the structure, which DFT may not use (8 atoms): 11 s on 4 vCPUs (AMD EPYC).", "r²SCAN single point, 5 runs (8 atoms): from 10 s (363 k-points, light settings) to 23 s (900 k-points) on 4 vCPUs, summing to 81 s.", "r²SCAN relaxation (8 atoms, 363 k-points, 6 steps): 20 s on 4 vCPUs (Intel Xeon).", "r²SCAN single point with band energies (8 atoms, 576 k-points, bands at 184 k-points): 47 s on 4 vCPUs (Intel Xeon).", "r²SCAN single point with density of states (8 atoms, 243 k-points, 1,944-point k-mesh for the density of states): 26 s on 4 vCPUs (Intel Xeon).", "r²SCAN+SOC single point with density of states (8 atoms, 243 k-points, 1,944-point k-mesh for the density of states): 27 s on 16 vCPUs (AMD EPYC).", "Together these used 20 vCPU-minutes."]}}